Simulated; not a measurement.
{"formula": "YSe2", "space_group": "P2_1/c", "property": "elastic stiffness", "method": {"name": "r²SCAN, from the stresses under strains of about 1% with the atoms relaxed, at 0 K", "program": "dft", "known_error": "In our tests of r²SCAN on semiconductors and insulators without moments, the bulk modulus was typically 6% from the measured one (167 crystals), and the shear modulus 4%, mostly too high (57). The strained cells have tetrahedra with Blöchl's correction."}, "notes": ["The constants are the independent ones, in Voigt's notation, with x along a and y in the plane of a and b.", "The first three moduli are a polycrystal's, as Hill's means of Reuss's and Voigt's bounds, and they give the sound speeds and the Debye temperature. The hydrostatic bulk modulus is a single crystal's, in the limit of zero pressure. The minimum conductivity is Cahill's estimate of what vibrations alone would carry in the same solid fully disordered, at high temperature, and isn't the crystal's.", "An elastically stable crystal can still have unstable vibrations."], "caution": "The crystal's structure or ground state is in some doubt; see the notes after the results.", "values": {"bulk_modulus_GPa": 74.2, "shear_modulus_GPa": 41.8, "young_modulus_GPa": 106, "poisson_ratio": 0.26, "elastically_stable": true, "elastic_constants_GPa": {"C11": 153, "C12": 44.9, "C13": 36.6, "C22": 118, "C23": 56.6, "C33": 123, "C44": 64.8, "C55": 32.2, "C66": 36.0, "C15": -0.2, "C25": 1.8, "C35": 3.4, "C46": 0.8}, "density_g_per_cm3": 5.87, "hydrostatic_bulk_modulus_GPa": 74.0, "bulk_modulus_bounds_GPa": [74.0, 74.3], "shear_modulus_bounds_GPa": [40.0, 43.6], "universal_anisotropy_index": 0.46, "bulk_over_shear_modulus": 1.78, "young_moduli_along_x_y_z_GPa": [133, 85.8, 93.5], "linear_compressibilities_along_x_y_z_per_TPa": [4.02, 4.66, 4.82], "longitudinal_sound_speed_km_per_s": 4.7, "transverse_sound_speed_km_per_s": 2.67, "mean_sound_speed_km_per_s": 2.96, "debye_temperature_K": 309, "minimum_lattice_thermal_conductivity_W_per_m_K": 0.69}, "structure": {"cell": {"a": 8.275, "b": 4.084, "c": 8.26, "beta": 90.18}, "sites": [["Y", "4e", 0.2256, 0.221, 0.3733], ["Se", "4e", 0.1299, 0.742, 0.1255], ["Se", "4e", 0.4973, 0.6867, 0.3807]], "relaxed_in": "r²SCAN", "starting_structure": "a calculated one from the Alexandria database"}, "ground_state": {"method": "r²SCAN", "program": "dft", "energy_above_hull_meV_per_atom": 23, "magnetic_order": "none"}, "notes_on_the_results": {"notes": ["The remaining notes are on the crystal's structure and ground state.", "In r²SCAN, a gap as narrow as this crystal's is often half the real one, or less."]}, "run_times": {"this_property": ["r²SCAN relaxation in a fixed cell for the elastic constants, 8 runs (12 atoms, 1,088 k-points): from 34 s (4 steps) to 96 s (7 steps) on 16 vCPUs, summing to 8.7 min."]}}